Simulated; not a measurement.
{"material": "amorphous Ti₀.₆La₀.₄O₁.₈ on GaN", "family": "amorphous insulators on GaN and silicon carbide", "design": {"channel": "GaN", "host": "Ti", "guest": "La", "share": 0.4, "nitrogen": 0}, "what": "one cell of amorphous Ti₀.₆La₀.₄O₁.₈", "formula": "La14Ti21O63", "method": "Quenched from the melt with the learned potential PET-MAD, which also gave the vibrations, and relaxed with its cell in r²SCAN (our DFT code). The gap with vibrations is from one snapshot, so its difference from the gap at rest is noisy. A gap is at Γ. It passes over one filled level for every 20 anions, and up to as many empty ones that are spread over fewer than ten atoms. The optical permittivity is from r²SCAN in VASP.", "check_against_measurements": {"summary": "Barriers for holes were compared with 18 photoemission values from three groups, mostly of simple oxides on GaN. A change of insulator within one group's values was 0.63 eV off, against 1.03 eV for predicting no change, but among the metal oxides alone it was hardly better than predicting no change. Barriers for electrons failed the same check (1.6 eV off, no better than no change), and oxynitrides, the interface's own dipole and the other properties are unchecked.", "properties": {"barrier for holes": {"bar": "missed, with an error in a change of 0.63 eV, where 0.5 was allowed and predicting no change gives 1.03", "least_change_taken_as_resolved": "0.65 eV"}}, "failed": {"barrier for electrons": "an error in a change of 1.63 eV, against a bar of 0.50 and 1.60 for predicting no change"}}, "known_limit": "Against 12 measured cases on GaN and SiC, ten of this method's conduction edges were within about 0.8 eV, as often high as low. MgO's was about 3 eV too low, and that of an oxide of Al and Ti 1.5 eV too high. So a change in the barrier for electrons between insulators was no better than predicting none.", "caveats": ["By our own rule, a cell is partly crystallised if its cations' strongest Bragg peak is over half a perfect crystal's. Glassy ones have 0.15 to 0.4 of it, and some lie between.", "The hybrid's gaps of these glasses can miss those of real films by about 2 eV either way. Silica's is 9.9 eV against a measured 8.9 (Afanas'ev and Stesmans, 2000), and MgO's barriers on GaN are 2.3 eV for holes and 0.1 for electrons, against a measured 1.2 and 2.8 (Supardan and colleagues, 2019)."], "quench_ps": 13.8, "partly_crystallised": false, "density_g_cm3": 4.643, "optical_permittivity_zz": 4.261, "gap_ev": {"r2scan": 3.56, "hse06": 4.769, "dielectric_dependent_pbe0": 5.389, "dielectric_dependent_pbe0_with_vibrations": 5.055}, "cations": {"La": {"anions_around": 7.214, "median_bond_angstrom": 2.515}, "Ti": {"anions_around": 5.19, "median_bond_angstrom": 1.916}}, "largest_force_left_ev_angstrom": 0.06, "structure_from_learned_potential": {"lattice_angstrom": [[11.29, 0.0, 0.0], [0.0, 11.29, 0.0], [0.0, 0.0, 11.29]], "sites_fractional": [["O", 0.3734, 0.3313, 0.3688], ["La", 0.762, 0.6807, 0.4611], ["Ti", 0.4075, 0.0518, 0.3612], ["La", 0.6605, 0.4128, 0.7109], ["O", 0.7337, 0.1205, 0.8941], ["O", 0.9098, 0.7772, 0.6404], ["O", 0.0618, 0.6465, 0.4726], ["La", 0.6182, 0.939, 0.8623], ["La", 0.9154, 0.2748, 0.4648], ["Ti", 0.1769, 0.8671, 0.2874], ["O", 0.2011, 0.5617, 0.2264], ["O", 0.7502, 0.2328, 0.6419], ["Ti", 0.4255, 0.7579, 0.4806], ["Ti", 0.5304, 0.4528, 0.377], ["O", 0.766, 0.7819, 0.8653], ["O", 0.6544, 0.5347, 0.3329], ["O", 0.4239, 0.1354, 0.502], ["O", 0.1574, 0.5688, 0.6838], ["Ti", 0.6673, 0.1797, 0.266], ["O", 0.9878, 0.1986, 0.7685], ["Ti", 0.3802, 0.3154, 0.8499], ["La", 0.1405, 0.7764, 0.6588], ["O", 0.48, 0.4577, 0.8297], ["O", 0.9943, 0.5301, 0.1406], ["O", 0.2465, 0.8519, 0.1369], ["Ti", 0.8728, 0.9445, 0.3242], ["O", 0.8131, 0.8082, 0.2695], ["O", 0.7779, 0.0017, 0.6969], ["O", 0.1269, 0.8506, 0.8562], ["Ti", 0.8475, 0.6878, 0.768], ["O", 0.7235, 0.2197, 0.4075], ["O", 0.5511, 0.436, 0.5342], ["Ti", 0.3614, 0.1192, 0.0277], ["O", 0.2879, 0.7571, 0.3562], ["O", 0.0532, 0.3202, 0.0271], ["O", 0.2314, 0.0808, 0.6435], ["La", 0.8039, 0.4307, 0.1805], ["O", 0.7273, 0.2266, 0.1148], ["O", 0.9451, 0.0589, 0.4856], ["O", 0.9283, 0.2882, 0.267], ["O", 0.1298, 0.1954, 0.4319], ["Ti", 0.0892, 0.5038, 0.5483], ["O", 0.9618, 0.6207, 0.8566], ["O", 0.4126, 0.5815, 0.4156], ["O", 0.2106, 0.0921, 0.0421], ["La", 0.4932, 0.5604, 0.0138], ["O", 0.4252, 0.4828, 0.1987], ["O", 0.2172, 0.32, 0.2121], ["La", 0.7444, 0.7506, 0.0796], ["O", 0.2576, 0.0169, 0.3154], ["O", 0.9505, 0.0731, 0.0168], ["Ti", 0.0364, 0.5991, 0.3065], ["O", 0.3969, 0.2988, 0.0218], ["O", 0.7129, 0.9514, 0.047], ["O", 0.4373, 0.9772, 0.0004], ["O", 0.0382, 0.9749, 0.6652], ["O", 0.2497, 0.3699, 0.7944], ["O", 0.3432, 0.1456, 0.8524], ["La", 0.0602, 0.1537, 0.1827], ["O", 0.9683, 0.4255, 0.6122], ["O", 0.3288, 0.7175, 0.9587], ["O", 0.2309, 0.4045, 0.5384], ["O", 0.0288, 0.9627, 0.2744], ["O", 0.8176, 0.3493, 0.837], ["Ti", 0.3985, 0.8192, 0.0536], ["Ti", 0.8872, 0.9407, 0.6054], ["Ti", 0.3968, 0.3129, 0.2049], ["Ti", 0.3425, 0.6222, 0.2703], ["O", 0.5534, 0.771, 0.9908], ["La", 0.0377, 0.4164, 0.8306], ["Ti", 0.7945, 0.0887, 0.0475], ["O", 0.1444, 0.8991, 0.4765], ["La", 0.6372, 0.0656, 0.5329], ["O", 0.456, 0.2728, 0.7024], ["La", 0.1222, 0.7169, 0.0114], ["O", 0.5752, 0.7313, 0.5169], ["La", 0.3651, 0.5111, 0.6443], ["O", 0.0621, 0.745, 0.241], ["O", 0.8822, 0.5644, 0.3335], ["Ti", 0.8282, 0.1998, 0.7817], ["O", 0.5052, 0.0217, 0.6961], ["O", 0.4051, 0.1473, 0.192], ["O", 0.5667, 0.3182, 0.2602], ["O", 0.8091, 0.0611, 0.2375], ["O", 0.4413, 0.7128, 0.1771], ["O", 0.0792, 0.4351, 0.3845], ["Ti", 0.127, 0.4368, 0.1076], ["O", 0.1792, 0.5158, 0.9817], ["O", 0.7857, 0.9075, 0.4733], ["O", 0.7541, 0.5925, 0.6777], ["Ti", 0.389, 0.1266, 0.6682], ["Ti", 0.2087, 0.3312, 0.3923], ["La", 0.1175, 0.0563, 0.8518], ["O", 0.3445, 0.7249, 0.6141], ["O", 0.6887, 0.5563, 0.0561], ["O", 0.5744, 0.0604, 0.3193], ["O", 0.4443, 0.9163, 0.4387], ["Ti", 0.1157, 0.0434, 0.526]]}, "structure_after_r2scan": {"lattice_angstrom": [[11.2, -0.283, 0.149], [-0.283, 11.521, 0.145], [0.149, 0.145, 10.981]], "sites_fractional": [["O", 0.3657, 0.3214, 0.3718], ["La", 0.7668, 0.6634, 0.4734], ["Ti", 0.4155, 0.064, 0.3563], ["La", 0.6646, 0.4126, 0.716], ["O", 0.7368, 0.1083, 0.8976], ["O", 0.9193, 0.777, 0.6612], ["O", 0.0111, 0.6341, 0.4693], ["La", 0.6313, 0.9311, 0.8599], ["La", 0.902, 0.2554, 0.4877], ["Ti", 0.1737, 0.8577, 0.2997], ["O", 0.2042, 0.5568, 0.2339], ["O", 0.7674, 0.2486, 0.6712], ["Ti", 0.4275, 0.7618, 0.4799], ["Ti", 0.5521, 0.4797, 0.3628], ["O", 0.7768, 0.7747, 0.8968], ["O", 0.6352, 0.5981, 0.3036], ["O", 0.4532, 0.1336, 0.4971], ["O", 0.1494, 0.5712, 0.6758], ["Ti", 0.6933, 0.2009, 0.2873], ["O", 0.9952, 0.2159, 0.7771], ["Ti", 0.3817, 0.3107, 0.8398], ["La", 0.1412, 0.7816, 0.6758], ["O", 0.4727, 0.4626, 0.814], ["O", 0.0043, 0.5419, 0.1256], ["O", 0.2602, 0.8618, 0.1523], ["Ti", 0.8911, 0.9369, 0.3158], ["O", 0.8327, 0.8124, 0.2449], ["O", 0.7741, 0.9803, 0.6813], ["O", 0.1206, 0.8622, 0.8662], ["Ti", 0.8514, 0.6878, 0.7921], ["O", 0.7246, 0.1628, 0.4472], ["O", 0.6173, 0.4702, 0.5118], ["Ti", 0.3638, 0.1198, 0.0264], ["O", 0.2898, 0.7441, 0.3658], ["O", 0.0295, 0.3339, 0.0494], ["O", 0.2472, 0.0776, 0.6246], ["La", 0.8091, 0.4157, 0.1083], ["O", 0.7204, 0.2121, 0.1107], ["O", 0.9623, 0.0464, 0.4717], ["O", 0.8347, 0.3019, 0.2915], ["O", 0.1197, 0.2066, 0.4239], ["Ti", 0.071, 0.5065, 0.541], ["O", 0.9766, 0.6223, 0.8655], ["O", 0.4224, 0.582, 0.4257], ["O", 0.2079, 0.0962, 0.0445], ["La", 0.4653, 0.5637, 0.9962], ["O", 0.4287, 0.4829, 0.2025], ["O", 0.2174, 0.3243, 0.2038], ["La", 0.6947, 0.735, 0.1149], ["O", 0.2465, 0.0283, 0.358], ["O", 0.9484, 0.0838, 0.0128], ["Ti", 0.0103, 0.5868, 0.2987], ["O", 0.4066, 0.2963, 0.0136], ["O", 0.7017, 0.9407, 0.0623], ["O", 0.4374, 0.9828, 0.998], ["O", 0.0479, 0.9797, 0.6633], ["O", 0.2492, 0.3617, 0.7818], ["O", 0.3421, 0.1445, 0.8466], ["La", 0.0572, 0.1549, 0.1769], ["O", 0.9575, 0.4219, 0.6204], ["O", 0.3097, 0.7266, 0.9589], ["O", 0.2188, 0.4268, 0.5184], ["O", 0.0463, 0.9585, 0.2545], ["O", 0.8225, 0.36, 0.878], ["Ti", 0.394, 0.8243, 0.0484], ["Ti", 0.8998, 0.9322, 0.6027], ["Ti", 0.4106, 0.316, 0.2122], ["Ti", 0.3459, 0.6211, 0.2773], ["O", 0.5366, 0.7697, 0.9697], ["La", 0.048, 0.4246, 0.8304], ["Ti", 0.7885, 0.0751, 0.0612], ["O", 0.1279, 0.8768, 0.4768], ["La", 0.6271, 0.988, 0.5104], ["O", 0.4725, 0.2718, 0.6994], ["La", 0.1089, 0.7249, 0.0225], ["O", 0.5856, 0.7626, 0.5087], ["La", 0.3513, 0.5183, 0.6412], ["O", 0.0699, 0.7392, 0.2492], ["O", 0.8554, 0.5668, 0.3003], ["Ti", 0.8363, 0.2169, 0.8122], ["O", 0.5039, 0.0088, 0.6974], ["O", 0.3973, 0.1521, 0.1952], ["O", 0.5806, 0.3308, 0.2718], ["O", 0.8331, 0.0655, 0.2415], ["O", 0.444, 0.7145, 0.1734], ["O", 0.051, 0.4304, 0.3734], ["Ti", 0.1358, 0.4441, 0.1107], ["O", 0.2029, 0.5086, 0.9788], ["O", 0.8126, 0.8765, 0.4659], ["O", 0.7536, 0.5968, 0.6978], ["Ti", 0.4062, 0.1217, 0.6631], ["Ti", 0.1977, 0.3403, 0.3802], ["La", 0.1185, 0.0639, 0.8443], ["O", 0.3506, 0.7274, 0.6224], ["O", 0.666, 0.5437, 0.0366], ["O", 0.5764, 0.0674, 0.302], ["O", 0.4359, 0.9164, 0.4307], ["Ti", 0.1362, 0.0374, 0.5007]]}, "run_times": ["r²SCAN and HSE06 on the channel's crystal in our DFT code (4 atoms): 11 s on 16 vCPUs (Intel Xeon).", "melt, quench and vibrations of the glass with PET-MAD, 6 runs (98 atoms): 758 to 932 s each on 4 vCPUs (Intel Xeon).", "r²SCAN relaxation of the glass in our DFT code, 6 runs (98 atoms): 260 to 879 s each on 16 vCPUs (AMD EPYC, Intel Xeon).", "levels of the glass in our DFT code, once with HSE06 and twice with dielectric-dependent PBE0, 6 runs (98 atoms): 252 to 942 s each on 16 vCPUs (AMD EPYC, Intel Xeon).", "melt and quench of the insulator on the channel with PET-MAD, 10 runs (275 atoms): 605 to 1,850 s each on 16 vCPUs (AMD EPYC, Intel Xeon).", "r²SCAN relaxation of the stack in our DFT code, 10 runs (365 atoms): 373 to 986 s each on 16 vCPUs (AMD EPYC, Intel Xeon)."]}